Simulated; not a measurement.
{"formula": "Sr3Al2WO9", "space_group": "P-3m1", "property": "Seebeck coefficient against doping and temperature", "of": {"carriers": "holes"}, "method": {"name": "Boltzmann equation at a constant relaxation time, on r²SCAN's bands with spin–orbit coupling", "program": "The DFT code and BoltzTraP2 26.3.1", "known_error": "In our only tests with gaps over 1 eV in r²SCAN, on three oxides and TiCoSb, whose gaps reach 2.2 eV, it fell short of all 14 measured coefficients, typically by a third."}, "notes": ["BoltzTraP2 interpolated the bands from 183 k-points that symmetry leaves distinct, and misses further points near the edges by about 1 meV.", "Each mass is that of one parabolic band with as many holes and the same conductivity or Seebeck coefficient.", "The values without an axis are for grains of all orientations side by side.", "While one sign of carrier conducts, the coefficient depends on how the relaxation time changes with energy, and not on its length. The second set of values has scattering in proportion to the density of states, which in doped crystals missed measurements by more, nearly always falling short, and sometimes had the wrong sign.", "Doping only moves the Fermi level in the static crystal's bands, which is crude at 10²¹ per cm³. Phonon drag and polarons are left out, and whether the crystal can be so doped or so heated isn't calculated.", "The remaining notes are on the crystal's structure and ground state.", "The gap in r²SCAN is typically 20 to 30% too narrow, by our tests.", "With spin–orbit coupling a gap in r²SCAN is usually too narrow, so it needn't be nearer the real one than the gap without."], "caution": "Some of these results are doubtful; see the notes after them.", "structure": {"cell": {"a": 5.426, "c": 6.684}, "sites": [["Sr", "1a", 0, 0, 0], ["Sr", "2d", "1/3", "2/3", 0.3143], ["Al", "2d", "1/3", "2/3", 0.8522], ["W", "1b", 0, 0, 0.5], ["O", "3e", 0.5, 0, 0], ["O", "6i", 0.1669, 0.8331, 0.6651]], "relaxed_in": "r²SCAN", "starting_structure": "a calculated one from the Alexandria database"}, "values": {"net_doping_per_cm3": [1e+18, 1e+19, 1e+20, 1e+21], "seebeck_coefficient_microvolt_per_K": {"300 K": [594, 398, 221, 123], "600 K": [760, 562, 369, 203], "900 K": [828, 630, 433, 244]}, "seebeck_coefficient_with_scattering_by_density_of_states_microvolt_per_K": {"300 K": [496, 300, 120, 26], "600 K": [630, 432, 241, 103], "900 K": [729, 531, 337, 176]}, "seebeck_coefficient_by_axis_microvolt_per_K": {"a": {"300 K": [593, 397, 220, 121], "600 K": [760, 562, 370, 205], "900 K": [830, 632, 435, 247]}, "c": {"300 K": [605, 410, 241, 139], "600 K": [758, 560, 366, 183], "900 K": [803, 605, 407, 212]}}, "conductivity_over_relaxation_time_1e18_per_ohm_m_s": {"300 K": [0.018, 0.18, 1.7, 13], "600 K": [0.014, 0.14, 1.4, 12], "900 K": [0.012, 0.12, 1.2, 12]}, "conductivity_over_relaxation_time_by_axis_1e18_per_ohm_m_s": {"a": {"300 K": [0.025, 0.25, 2.3, 18], "600 K": [0.019, 0.19, 1.9, 17], "900 K": [0.017, 0.17, 1.7, 16]}, "c": {"300 K": [0.0038, 0.037, 0.35, 3.6], "600 K": [0.0032, 0.032, 0.32, 3.0], "900 K": [0.0027, 0.027, 0.26, 2.5]}}, "fermi_level_below_the_valence_band_top_eV": {"300 K": [-0.11, -0.05, 0.02, 0.12], "600 K": [-0.3, -0.18, -0.06, 0.08], "900 K": [-0.52, -0.34, -0.16, 0.03]}, "conductivity_mass_in_electron_masses": {"300 K": [1.6, 1.6, 1.7, 2.1], "600 K": [2.0, 2.1, 2.1, 2.3], "900 K": [2.3, 2.3, 2.3, 2.4]}, "seebeck_mass_in_electron_masses": {"300 K": [2.2, 2.2, 2.5, 4.6], "600 K": [3.9, 4.0, 4.1, 4.9], "900 K": [4.5, 4.5, 4.5, 4.7]}, "highest_power_factor_over_relaxation_time_1e10_W_per_m_K2_s": {"300 K": 20, "600 K": 51, "900 K": 69}, "doping_at_that_power_factor_per_cm3": {"300 K": 1e+21, "600 K": 1e+21, "900 K": 1e+21}, "seebeck_coefficient_at_that_power_factor_microvolt_per_K": {"300 K": 123, "600 K": 203, "900 K": 244}, "gap_of_these_bands_eV": 2.37}, "ground_state": {"method": "r²SCAN", "program": "dft", "energy_above_hull_meV_per_atom": 0, "magnetic_order": "none"}, "notes_on_the_results": {"notes": ["The bands have a gap of 2.37 eV, against a gap of 2.48 eV without spin–orbit coupling.", "Within 0.3 eV of their top, the valence bands have maxima at A (one valley), at A (one valley, 0.11 eV lower) and at A (one valley, 0.13 eV lower). Valleys with a barrier of under 15 meV between them count as one.", "The highest power factor is sought among the dopings of 10¹⁷ to 10²¹ per cm³ that give the coefficient the carriers' own sign, and leave the Fermi level within 0.5 eV of the gap. At 300, 600 and 900 K it is still rising at one of those limits."]}, "run_times": {"this_property": ["r²SCAN+SOC single point with band energies, 2 runs (15 atoms, 72 k-points): 13 s (bands at 38 k-points) and 94 s (bands at 173 k-points) on 16 vCPUs.", "BoltzTraP2, band interpolation and Boltzmann transport (15 atoms, 8 bands, 183 irreducible k-points): 4 s on 4 vCPUs (AMD EPYC).", "BoltzTraP2, band interpolation and search for valleys (15 atoms, 8 bands, 183 irreducible k-points): 2 s on 4 vCPUs (Intel Xeon).", "Together these used 29 vCPU-minutes."]}}